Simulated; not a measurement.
{"formula": "AsS2", "space_group": "C2/m", "property": "phonon spectrum", "method": {"name": "harmonic phonons by finite displacements in r²SCAN+rVV10", "program": "Our DFT code for the forces and phonopy 4.13 for the interpolation, with our own scripts for the force constants and sums", "known_error": "In our tests of r²SCAN, 11 of 136 crystals with a measured structure had an imaginary mode, and in 7 crystals whose lowest mode was at 20i to 73i cm⁻¹, VASP's lay within 9 cm⁻¹ of it."}, "notes": ["The force constants are from frozen waves at 6 distinct wavevectors, on a superlattice that is at least 7 Å across.", "The LO–TO splitting is from Born charges and ε∞ found by perturbation theory in our DFT code with r²SCAN.", "The zone's boundary is listed only where a wave doubles the cell.", "The dispersion's lines are in the reciprocal axes of the conventional cell, and run from Γ up to the wave that doubles the primitive cell. A point with * is interpolated, which is least sure for the lowest branches, and can make a real mode imaginary. At ζ = 0 the longitudinal modes have their shift for that direction. On a superlattice under 10 Å across, a low mode with * can be off by half or more, as one was in our test of HfVGe.", "A negative frequency is an imaginary one.", "Wavevectors q are in the reciprocal axes of the conventional cell.", "The remaining notes are on the crystal's structure and ground state.", "The gap in r²SCAN+rVV10 is typically 20 to 30% too narrow, by our tests."], "caution": "Some of these results are doubtful; see the notes after them.", "values": {"has_imaginary_modes": true, "most_imaginary_frequency_cm-1": -120, "most_imaginary_at": "Γ", "highest_frequency_cm-1": 486, "optical_frequencies_at_gamma_cm-1": [-120, -102, -39, -23, 32, 37, 69, 85, 98, 124, 138, 156, 161, 182, 193, 193, 200, 200, 215, 239, 245, 247, 249, 251, 256, 288, 292, 379, 387, 387, 396, 480, 486], "frequencies_at_zone_boundary_cm-1": {"q = (0, 0, 1/2)": [-117, -105, -40, -24, 22, 23, 25, 29, 41, 47, 94, 97, 124, 137, 158, 160, 186, 187, 194, 199, 206, 217, 240, 243, 249, 252, 252, 255, 288, 292, 379, 386, 390, 397, 480, 486], "q = (1/2, 1/2, 0)": [-96, -86, -32, -11, 92, 93, 101, 106, 110, 116, 130, 132, 137, 138, 168, 180, 182, 186, 191, 196, 210, 212, 218, 220, 242, 247, 253, 260, 271, 276, 379, 381, 386, 387, 476, 481], "q = (1/2, 1/2, 1/2)": [-95, -87, -24, -18, 93, 94, 100, 104, 114, 114, 131, 133, 135, 137, 172, 178, 180, 185, 192, 196, 211, 213, 218, 221, 242, 247, 254, 259, 271, 276, 379, 380, 386, 387, 476, 481], "q = (1, 0, 0)": [-87, -81, -29, -26, 43, 44, 54, 62, 97, 102, 121, 122, 134, 135, 139, 143, 176, 178, 216, 223, 225, 228, 230, 238, 255, 258, 259, 262, 300, 303, 378, 385, 394, 401, 475, 481], "q = (1, 0, 1/2)": [-86, -83, -28, -27, 39, 49, 57, 64, 93, 98, 120, 122, 135, 139, 139, 141, 176, 178, 216, 222, 226, 228, 229, 238, 255, 259, 260, 261, 303, 306, 378, 385, 394, 401, 475, 481]}, "dispersion_cm-1": {"(ζ, 0, 0)": {"ζ = 0": [-120, -102, -39, -23, 0, 0, 0, 33, 37, 69, 85, 98, 124, 138, 156, 161, 182, 193, 193, 199, 212, 230, 239, 245, 247, 251, 256, 282, 288, 292, 379, 387, 388, 398, 480, 486], "ζ = 1/2*": [-101, -89, -19, -7, 16, 46, 55, 62, 64, 78, 84, 87, 134, 147, 151, 156, 179, 184, 199, 205, 220, 235, 243, 243, 245, 248, 265, 272, 292, 299, 378, 386, 391, 400, 478, 483], "ζ = 1": [-87, -81, -29, -26, 43, 44, 54, 62, 97, 102, 121, 122, 134, 135, 139, 143, 176, 178, 216, 223, 225, 228, 230, 238, 255, 258, 259, 262, 300, 303, 378, 385, 394, 401, 475, 481]}, "(0, ζ, 0)": {"ζ = 0": [-104, -39, -23, 0, 0, 0, 32, 35, 69, 85, 98, 124, 138, 156, 161, 182, 192, 193, 197, 200, 215, 239, 245, 247, 249, 251, 251, 256, 288, 292, 379, 387, 387, 396, 480, 486], "ζ = 1/2*": [-87, -77, -44, -41, 90, 98, 99, 110, 118, 118, 121, 124, 134, 137, 166, 177, 177, 184, 204, 209, 212, 214, 222, 223, 227, 230, 260, 264, 271, 276, 379, 380, 386, 387, 476, 481], "ζ = 1": [-87, -81, -29, -26, 43, 44, 54, 62, 97, 102, 121, 122, 134, 135, 139, 143, 176, 178, 216, 223, 225, 228, 230, 238, 255, 258, 259, 262, 300, 303, 378, 385, 394, 401, 475, 481]}, "(0, 0, ζ)": {"ζ = 0": [-120, -102, -39, -23, 0, 0, 0, 33, 37, 69, 85, 98, 124, 138, 156, 162, 182, 193, 193, 199, 202, 220, 239, 245, 249, 251, 252, 256, 288, 292, 379, 387, 389, 397, 480, 486], "ζ = 1/4*": [-119, -103, -39, -24, 13, 15, 23, 31, 34, 60, 90, 98, 124, 137, 157, 161, 183, 191, 193, 199, 204, 219, 239, 244, 249, 251, 252, 256, 288, 292, 379, 386, 389, 397, 480, 486], "ζ = 1/2": [-117, -105, -40, -24, 22, 23, 25, 29, 41, 47, 94, 97, 124, 137, 158, 160, 186, 187, 194, 199, 206, 217, 240, 243, 249, 252, 252, 255, 288, 292, 379, 386, 390, 397, 480, 486]}}, "density_of_states": {"bin_width_cm-1": 25, "percent_of_modes": [1, 3, 5, 5, 7, 9, 5, 9, 10, 11, 6, 4, 0, 0, 0, 11, 0, 0, 0, 5], "percent_imaginary": 6.4}, "mean_frequency_cm-1": null, "zero_point_energy_meV_per_atom": null, "vibrational_entropy_J_per_K_mol_atoms": null, "isochoric_heat_capacity_J_per_K_mol_atoms": null}, "structure": {"cell": {"a": 14.67, "b": 3.686, "c": 11.421, "beta": 123.25}, "sites": [["As", "4i", 0.1286, 0, 0.4382], ["As", "4i", 0.1812, 0, 0.0598], ["S", "4i", 0.1718, 0, 0.8567], ["S", "4i", 0.2917, 0, 0.643], ["S", "4i", 0.4161, 0, 0.4415], ["S", "4i", 0.4691, 0, 0.0624]], "relaxed_in": "r²SCAN+rVV10", "starting_structure": "a guess, made by putting other elements into another crystal's structure, and relaxing or resizing it with learned potentials"}, "ground_state": {"method": "r²SCAN+rVV10", "program": "our DFT code", "energy_above_hull_meV_per_atom": 59, "magnetic_order": "none"}, "notes_on_the_results": {"notes": ["There are imaginary modes at 6 of the 6 wavevectors that were calculated. The lowest calculated mode is 120i cm⁻¹ at Γ. It has 55% of its kinetic energy on S and 45% on As, and moves the atoms mostly along b. S moves furthest. So the crystal would distort at 0 K, unless zero-point motion prevents it. Heat can make such a structure stable, which harmonic phonons can't show.", "The optical frequencies at Γ are without the shift of the longitudinal modes, which takes none above the highest.", "The sums over the modes don't count as values, since they need every mode to be real. With every imaginary mode, which is 6.4% of all, taken as a real one of the same size, the sums over the zone give a mean frequency of 203 cm⁻¹, a zero-point energy of 37.8 meV per atom, and at 298 K an entropy of 32.2 and a heat capacity of 22.6 J/(K·mol of atoms). The lowest gap in the spectrum runs from 307 to 378 cm⁻¹.", "The remaining notes are on the crystal's structure and ground state.", "Another structure of this formula, one from OQMD in space group C2, lies 44 meV per atom below the crystal.", "Another structure of this formula, one from the Materials Project in space group P2_1, whose strongest bonds, judged by their lengths, form chains, lies 41 meV per atom below the crystal."]}, "run_times": {"this_property": ["Our DFT code, r²SCAN+rVV10 single point, 97 runs: from 8 s (12 atoms, 160 k-points) to 33 s (24 atoms, 80 k-points) on 16 vCPUs, summing to 36 min.", "Our DFT code, r²SCAN DFPT permittivity and Born charges with their ground state (12 atoms, 108 k-points, further k-points of its own for the field's response): 76 s on 16 vCPUs (AMD EPYC).", "phonopy, phonon spectrum and thermal properties from given force constants (12 atoms): 4 s on 4 vCPUs (AMD EPYC).", "phonopy, phonon density of states from given force constants (12 atoms): 3 s on 4 vCPUs (AMD EPYC).", "phonopy, phonon dispersion from given force constants (12 atoms): 2 s on 4 vCPUs (AMD EPYC).", "Together these used 10 vCPU-hours."]}}